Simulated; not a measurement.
{"formula": "MnFe7", "space_group": "Im-3m", "property": "magnetic ground state among collinear orders", "method": {"name": "r²SCAN", "program": "dft", "known_error": "On metals of V to Ni other than oxides and halides in our tests, it told rightly whether a magnet has a net moment or is an antiferromagnet in 82 of 96, made strong magnets' net moments 14% too large on average, and gave moments to 13 of 22 that have no magnetic order. Its competing phases and elements may have used one too. Put on one zero, their energies agreed within 0.13 meV per atom in nine of ten, but about one magnetic run in fifty ended in another state."}, "notes": ["The moments are spins alone, and a site's is that within a sphere whose radius is about 0.4 of its atom's shortest bond.", "A label such as Fe1 counts that element's sites, in the structure's order.", "Moments that are too large can reverse the polarisation's sign, as they do in iron.", "r²SCAN puts the magnetic metals Cr, Fe and Co too low in energy beside many of their compounds, so one that has been made can seem unstable, most of all where that element is among its competing phases.", "In our tests r²SCAN made most magnetic metals' net moments too large, a few by over half. A weak moment can be several times too large, and even a large one may not be real."], "caution": "Some of these results are doubtful; see the notes after them.", "values": {"magnetic_order": "ferromagnetic", "kind_of_order_is_decided_in_this_method": true, "net_moment_μB_per_formula_unit": 22.24, "magnetisation_T": 2.67, "site_moments_μB": {"Mn": 3.4, "Fe1": 2.82, "Fe2": 2.87}, "spin_polarisation_at_fermi_level_percent": -57, "list_of_orders": [{"order": "parallel spins", "energy_meV_per_magnetic_atom": 0}, {"order": "Fe opposed to Mn (spins opposed in all of the Fe2–Mn pairs at 2.51 Å, none of the Fe1–Fe2 pairs at 2.51 Å and all of the Fe1–Mn pairs at 2.89 Å)", "energy_meV_per_magnetic_atom": 25}, {"order": "spins opposed in 1/4 of the Fe2–Mn pairs at 2.51 Å, 1/4 of the Fe1–Fe2 pairs at 2.51 Å and 1/3 of the Fe1–Mn pairs at 2.89 Å", "energy_meV_per_magnetic_atom": 109}]}, "structure": {"cell": {"a": 5.788}, "sites": [["Mn", "2a", 0, 0, 0], ["Fe", "6b", 0, 0.5, 0.5], ["Fe", "8c", 0.25, 0.25, 0.25]], "relaxed_in": "r²SCAN", "starting_structure": "a calculated one from the Open Quantum Materials Database"}, "ground_state": {"method": "r²SCAN", "program": "dft", "energy_above_hull_meV_per_atom": 64}, "notes_on_the_results": {"notes": ["By their coarse meshes of k-points, the list's energies can be several meV off.", "The polarisation is averaged over about 0.1 eV, and is negative since it favours the minority spin.", "This is the lowest state found from 11 collinear starts. The list's distances and energies, per Mn or Fe atom, are from rougher runs with fewer k-points, on the structure relaxed from parallel spins. With the two compared states relaxed and with the full k-points, the best other state lies 25 meV per Mn or Fe atom higher. The list leaves out further states, from +169 up."]}}